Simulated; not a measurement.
{"formula": "VFe4Rh", "space_group": "F-43m", "property": "band gap", "method": {"name": "HSE06, without phonons or spin–orbit coupling", "program": "dft", "known_error": "In our tests HSE06 closed several narrow gaps, of up to 0.3 eV, and an optical one of 0.75 eV. A zero can also be false where the real crystal has a lower symmetry."}, "notes": ["The remaining notes are on the crystal's structure and ground state.", "r²SCAN puts the magnetic metals Cr, Fe and Co too low in energy beside many of their compounds, so one that has been made can seem unstable, most of all where that element is among its competing phases.", "r²SCAN can give a metal moments that are too large, or that the real one lacks, and can choose the wrong order."], "caution": "The crystal's structure or ground state is in some doubt; see the notes after the results.", "values": {"band_gap_eV": 0.0}, "structure": {"cell": {"a": 6.725}, "sites": [["V", "4a", 0, 0, 0], ["Fe", "16e", 0.6251, 0.6251, 0.6251], ["Rh", "4c", 0.25, 0.25, 0.25]], "relaxed_in": "r²SCAN", "starting_structure": "a calculated one from the Alexandria database"}, "ground_state": {"method": "r²SCAN", "program": "dft", "energy_above_hull_meV_per_atom": 131, "band_gap_eV": 0.0, "magnetic_order": "ferrimagnetic"}, "notes_on_the_results": {"notes": ["Neither spin has a gap at the Fermi level in HSE06.", "The remaining notes are on the crystal's structure and ground state.", "The ground state leaves out spin–orbit coupling, which is strong on Rh, and can change or remove the moments, and with them the order and any gap."]}, "run_times": {"this_property": ["HSE06 single point with band energies (6 atoms, 6×6×6 k-mesh, bands at 5 k-points, spin-polarised): 48 s on 16 vCPUs (Intel Xeon).", "HSE06 single point (6 atoms, 6×6×6 k-mesh, spin-polarised): 30 s on 16 vCPUs (Intel Xeon).", "Together these used 21 vCPU-minutes."]}}